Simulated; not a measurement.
{"formula": "Rh(NH3)3Cl3", "space_group": "P2_1/m", "property": "spin–orbit splittings at the band edges", "method": {"name": "r²SCAN with spin–orbit coupling", "program": "dft", "known_error": "In our tests on 11 semiconductors with no atom heavier than tellurium, r²SCAN's split-off energies were typically 5% under the measured ones (in Carrier and Wei, arXiv:cond-mat/0403409), while its gaps are usually too narrow, and its spin splittings have had only one test against measurement (Sakano et al., arXiv:1205.3005)."}, "notes": ["The bands, and so the gap, were made self-consistent with spin–orbit coupling, with no atom moved.", "The crystal has an inversion, which with time reversal keeps every level twofold, so no band's spins are split.", "Coordinates of k are in the reciprocal axes of the conventional cell.", "The remaining notes are on the crystal's structure and ground state.", "In a crystal of molecules, the gap in r²SCAN+rVV10 was typically 35 to 45% narrower than by G₀W₀ in our tests."], "values": {"r²SCAN_gap_without_the_coupling_eV": 2.95, "r²SCAN_gap_with_the_coupling_eV": 2.93, "valence_top_at": "zone-boundary point k = (0.5, 0, −0.5)", "conduction_bottom_at": "near k = (0.5, 0.42, −0.5)", "valence_spin_splitting_meV": 0, "valence_spin_splitting_coefficient_α_eV_Å": 0, "conduction_spin_splitting_meV": 0, "conduction_spin_splitting_coefficient_α_eV_Å": 0}, "structure": {"cell": {"a": 5.397, "b": 9.775, "c": 6.46, "beta": 94.13}, "sites": [["Rh", "2e", 0.0099, 0.25, 0.2855], ["N", "2e", 0.1949, 0.25, 0.0195], ["N", "4f", 0.245, 0.0995, 0.4043], ["H", "2e", 0.066, 0.25, 0.8953], ["H", "4f", 0.2155, 0.0111, 0.3217], ["H", "4f", 0.2188, 0.0765, 0.5557], ["H", "4f", 0.305, 0.1658, 0.009], ["H", "4f", 0.4279, 0.1245, 0.396], ["Cl", "2e", 0.7979, 0.25, 0.5971], ["Cl", "4f", 0.2549, 0.5764, 0.8596]], "relaxed_in": "r²SCAN+rVV10", "starting_structure": "a measured one from the Crystallography Open Database"}, "ground_state": {"method": "r²SCAN+rVV10", "program": "dft", "energy_above_hull_meV_per_atom": 0, "magnetic_order": "none"}, "notes_on_the_results": {"notes": ["Without the coupling, neither edge is a threefold level that lies clear of the other bands, so no split-off energy is given.", "The remaining notes are on the crystal's structure and ground state.", "Its volume ends 5% smaller than in the measured structure from which it began. The calculation leaves out thermal and zero-point expansion."]}, "run_times": {"this_property": ["r²SCAN single point (32 atoms, 36 k-points): 13 s on 4 vCPUs (Intel Xeon).", "r²SCAN single point (32 atoms, 120 k-points): 13 s on 16 vCPUs (Intel Xeon).", "r²SCAN single point with band energies, 3 runs (32 atoms, 36 k-points): from 13 s (bands at 34 k-points) to 25 s (bands at 95 k-points) on 16 vCPUs (Intel Xeon), summing to 56 s.", "r²SCAN+SOC single point with band energies (32 atoms, 36 k-points, with a search for the band edges over many further k-points): 35 s on 16 vCPUs (Intel Xeon).", "Together these used 29 vCPU-minutes."]}}